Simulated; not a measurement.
{"formula": "Co3Ga2Ge2", "space_group": "Immm", "property": "phonon-limited electrical resistivity", "method": {"name": "An attempt at harmonic phonons and their coupling to each spin's electrons by linear response in PBEsol, without spin–orbit coupling", "program": "dft", "known_error": "It leaves out magnons and disorder of the spins, and in our tests it gave 0.24 to 0.79 times the measured resistivities of seven magnets that are ordered at 300 K, and Fe's current a polarisation of 21%, against 77% measured in a film (arXiv:2412.20531)."}, "notes": ["It's in PBEsol since we don't run r²SCAN's linear response on magnets.", "The remaining notes are on the crystal's structure and ground state.", "r²SCAN puts the magnetic metals Cr, Fe and Co too low in energy beside many of their compounds, so one that has been made can seem unstable, most of all where that element is among its competing phases.", "r²SCAN can give a metal moments that are too large, or that the real one lacks, and can choose the wrong order."], "values": {"resistivity_300K_microohm_cm": null}, "structure": {"cell": {"a": 3.947, "b": 4.059, "c": 11.35}, "sites": [["Co", "2a", 0, 0, 0], ["Co", "4i", 0, 0, 0.2396], ["Ga", "4j", 0.5, 0, 0.3833], ["Ge", "4j", 0.5, 0, 0.1244]], "relaxed_in": "r²SCAN", "starting_structure": "a calculated one from the Alexandria database"}, "ground_state": {"method": "r²SCAN", "program": "dft", "energy_above_hull_meV_per_atom": 57, "magnetic_order": "ferromagnetic"}, "notes_on_the_results": {"notes": ["No value is given. PBEsol loses its moments, so the response would be of another state than the ground state's. Either state may be the real one."]}, "run_times": {"this_property": ["PBEsol single point, 3 runs (7 atoms): from 7 s (120 k-points, spin-polarised) to 28 s (972 k-points, spin-polarised) on 4 vCPUs (Intel Xeon), summing to 49 s.", "PBEsol relaxation (7 atoms, 400 k-points, 6 steps): 17 s on 4 vCPUs (Intel Xeon).", "Together these used 4.4 vCPU-minutes."]}}